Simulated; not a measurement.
{"formula": "Mn2(PO4)Cl", "space_group": "Pna2_1", "property": "piezoelectric response", "method": {"name": "r²SCAN+U (U = 1.7 eV on Mn), from the Berry phases and stresses of strained cells, the Born charges and the vibrations at Γ, at 0 K, with those charges from Berry phases, and with the electronic permittivity in HSE06, in its magnetic order", "program": "dft", "known_error": "In our tests of r²SCAN on three crystals like wurtzite, d₃₃ was 2 to 20% from the measured one, and a soft crystal's coefficients, or those whose electrons' and atoms' parts largely cancel, can be much further off; none of those tests was on a magnet."}, "notes": ["Perturbation theory here doesn't take r²SCAN with spin, so the electronic permittivity, on which k² and g rest in part, is HSE06's. In our tests HSE06's electronic permittivity was 5% below the measured one in MnO, and 7 to 25% below PBEsol+U's in four oxides.", "The coefficients are the independent ones of one domain, in Voigt's notation, with x along a and y in the plane of a and b. e is for a held strain, and d for a free crystal. Both change sign in the inverted crystal.", "The remaining notes are on the crystal's structure and ground state.", "In our tests on oxides of divalent Mn or Ni, the gap in r²SCAN with a U was mostly too narrow, by up to 1.8 eV.", "r²SCAN+U can choose the wrong magnetic order, or give one to a crystal that really has none."], "structure": {"cell": {"a": 11.416, "b": 8.097, "c": 4.916}, "sites": [["Mn", "4a", 0.1201, 0.1043, 0], ["Mn", "4a", 0.1241, 0.6539, 0.0039], ["P", "4a", 0.1637, 0.878, 0.4544], ["O", "4a", 0.0444, 0.8756, 0.3015], ["O", "4a", 0.1494, 0.8782, 0.7645], ["O", "4a", 0.2258, 0.0358, 0.355], ["O", "4a", 0.2287, 0.7227, 0.3544], ["Cl", "4a", 0.066, 0.3788, 0.2637]], "relaxed_in": "r²SCAN+U (U = 1.7 eV on Mn)", "starting_structure": "a measured one from the Crystallography Open Database"}, "values": {"largest_longitudinal_e_C_per_m2": 0.39, "largest_longitudinal_d_pC_per_N": 6.2, "largest_shear_d_pC_per_N": 13.3, "size_of_hydrostatic_d_pC_per_N": 1.5, "largest_longitudinal_g_mV_m_per_N": 76.1, "largest_thickness_coupling_k2_percent": 1.7, "largest_shear_thickness_coupling_k2_percent": 6.3, "largest_clamped_film_e31f_C_per_m2": 0.58, "largest_harvesting_figure_GPa": 4.3, "e_C_per_m2": {"e15": -0.21, "e24": -0.42, "e31": -0.44, "e32": -0.31, "e33": 0.32}, "d_pC_per_N": {"d15": -7.6, "d24": -13.3, "d31": -3.9, "d32": -3.9, "d33": 6.2}, "elastic_constants_GPa": {"C11": 135, "C12": 62.5, "C13": 52.7, "C22": 108, "C23": 55.4, "C33": 119, "C44": 31.6, "C55": 27.8, "C66": 22.8}}, "ground_state": {"method": "r²SCAN+U", "program": "dft", "energy_above_hull_meV_per_atom": 0, "magnetic_order": "antiferromagnetic"}, "notes_on_the_results": {"notes": ["The longitudinal e is largest in size along (x, y, z) = (0.00, 0.86, 0.51), at −0.39 C/m². Of that, −0.03 comes from the electrons with the atoms held, and −0.36 from the atoms' shifts, to which the vibration at 178 cm⁻¹ (37% O, 36% Mn and 25% Cl, by kinetic energy) gives −0.28.", "A plate's most nearly longitudinal thickness vibration has a coupling k² of up to 1.7%, with the plate's normal along (x, y, z) = (0.00, 0.87, 0.50). Along it, the static permittivity with the cell held is 9.3, and the stiffness against stretching is 113 GPa. A shear thickness vibration's k² is up to 6.3%, with the normal along b. Its motion is along (x, y, z) = (0.00, 0.00, 1.00), with an e of 0.42 C/m² in size and a stiffness at zero field of 31.6 GPa. The static permittivity along that normal is 9.5.", "In a film that its substrate holds in the plane, the transverse coefficient e₃₁,f, which is the charge on its faces for a stretch in the plane, is up to 0.58 C/m² in size, with the film's normal along (x, y, z) = (0.00, 0.86, 0.51). With that normal, e₃₁,f is +0.58 C/m² for a stretch along (x, y, z) = (0.00, −0.51, 0.86), against −0.02 for one across that. Of the +0.58, −0.09 comes from the electrons with the atoms held, and +0.67 from the atoms' shifts, to which the vibration at 178 cm⁻¹ (37% O, 36% Mn and 25% Cl, by kinetic energy) gives +0.40. The harvesting figure e₃₁,f²/ε is up to 4.3 GPa, with the normal along c, where the film's relative permittivity is 8.8.", "In size, the largest longitudinal d is 6.2 pC/N, along c. The largest voltage coefficient g of a plate with electrodes on its faces, which is d over the free crystal's permittivity, both along its normal, is 76.1 mV m/N, along c. The largest shear coefficient of any cut is 13.3 pC/N in size, with the field along b, and the shear in a plane that contains the field. The hydrostatic coefficient, which is the polarisation that an equal pressure on all sides gives, is 1.5 pC/N in size. For a field along the polar axis, in whichever sense gives the larger result, the least of the three principal strain coefficients is −3.9 pC/N.", "For comparison, the crystal was relaxed again and calculated wholly in PBEsol, with a U of 3.9 eV on Mn. Its volume there is 0.4% smaller. Its gap on the k-mesh is then 3.79 eV. That gives a largest longitudinal e of 0.38 C/m² and d of 6.5 pC/N. That relaxation, and any run in PBEsol with phonons or Berry phases, count in this record's times, but not in its values."]}, "run_times": {"this_property": ["r²SCAN+U finite-difference Γ-point phonons with their ground state (32 atoms, 24 k-points, spin-polarised): 28 min on 16 vCPUs (Intel Xeon).", "r²SCAN+U single point with Berry-phase polarisation, 56 runs (32 atoms, spin-polarised): from 15 s (30 k-points) to 67 s (45 k-points) on 16 vCPUs, summing to 32 min.", "HSE06 single point (32 atoms, 8 k-points, spin-polarised): 1.9 min on 16 vCPUs (Intel Xeon).", "HSE06 DFPT permittivity and Born charges with their ground state (32 atoms, 8 k-points, further k-points of its own for the field's response, spin-polarised): 16 min on 32 vCPUs (Intel Xeon).", "PBEsol+U single point (32 atoms, 24 k-points, spin-polarised): 71 s on 4 vCPUs (Intel Xeon).", "PBEsol+U single point (32 atoms, 96 k-points, spin-polarised): 56 s on 16 vCPUs (Intel Xeon).", "PBEsol+U relaxation (32 atoms, 24 k-points, spin-polarised, 6 steps): 40 s on 16 vCPUs (Intel Xeon).", "PBEsol+U single point with band energies, 2 runs (32 atoms, 96 k-points, spin-polarised): 76 s (bands at 30 k-points) and 1.7 min (bands at 75 k-points) on 16 vCPUs (Intel Xeon).", "PBEsol+U DFPT Γ-point phonons, permittivity and Born charges with their ground state (32 atoms, 24 k-points, further k-points of its own for the field's response, spin-polarised): 6.5 min on 16 vCPUs (Intel Xeon).", "PBEsol+U single point with Berry-phase polarisation, 7 runs (32 atoms, 45 k-points, spin-polarised): 17 to 56 s each on 16 vCPUs, summing to 4.4 min.", "Together these used 29 vCPU-hours."]}}